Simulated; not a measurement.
{"formula": "YbZnPb", "space_group": "P6_3mc", "property": "electric field gradients and quadrupole couplings", "method": {"name": "r²SCAN", "program": "dft", "known_error": "In our tests on 74 crystals, 83 quadrupole couplings of various elements lay typically 10% from the measured ones, and within 25% four times in five, though small ones can be far off."}, "notes": ["The gradients are for atoms at rest. Vzz is the tensor's principal value of largest size. A coupling is the size of eQVzz/h, for the isotope's tabulated quadrupole moment Q (Stone, IAEA, INDC(NDS)-0833, 2021).", "Spin–orbit coupling is left out, which can move the gradients at and beside Yb and Pb. In our tests it moved some heavy elements' by next to nothing, and Bi's in Bi₂Se₃ by over half.", "We haven't compared a gradient at Pb with measurement, so the known error doesn't cover it.", "The remaining notes are on the crystal's structure and ground state.", "r²SCAN binds trivalent Yb too weakly, by about 0.6 eV for each Yb atom beyond its usual error, and divalent YbCl₂ by 0.4, in our tests against measurement. It also puts Yb's filled 4f levels too high, which narrows the gap of a compound of divalent Yb or closes it."], "caution": "Some of these results are doubtful; see the notes after them.", "values": {"sites": {"Yb": {"Vzz_1e21_V_per_m2": null}, "Zn": {"Vzz_1e21_V_per_m2": 2.04, "asymmetry": 0.0, "Vzz_axis": "along c (towards a neighbouring Pb)", "isotope": "67Zn", "quadrupole_coupling_size_MHz": 6.01, "highest_NQR_line_MHz": 1.8}, "Pb": {"Vzz_1e21_V_per_m2": 6.08, "asymmetry": 0.0}}}, "structure": {"cell": {"a": 4.711, "c": 7.506}, "sites": [["Yb", "2a", 0, 0, 0], ["Zn", "2b", "1/3", "2/3", 0.1854], ["Pb", "2b", "1/3", "2/3", 0.777]], "relaxed_in": "r²SCAN", "starting_structure": "a calculated one from the Materials Project"}, "ground_state": {"method": "r²SCAN", "program": "dft", "energy_above_hull_meV_per_atom": 0, "magnetic_order": "none"}, "notes_on_the_results": {"notes": ["In 10²¹ V/m², Vzz comes out as −1.44 (asymmetry 0.00) at Yb. That isn't given as a value, since the f shell may be partly filled, and this calculation can't be relied on for which of its orbitals are filled.", "At Pb, a coarser mesh of k-points may change the gradient by up to a quarter, or by 0.04 × 10²¹ V/m² where it is small.", "The remaining notes are on the crystal's structure and ground state.", "Learned potentials relaxed some other structures of this formula and put them higher, and DFT didn't calculate them, so one may still be lower.", "Spin–orbit coupling takes the ground state's density of states at the Fermi level from 0.25 to 0.83 per eV per atom. So large a change may come from a sharp peak, and is then unreliable."]}, "run_times": {"this_property": ["r²SCAN single point with electric field gradients, 2 runs (6 atoms): 50 s (1,764 k-points) and 74 s (3,179 k-points) on 4 vCPUs (AMD EPYC)."]}}